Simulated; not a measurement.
{"formula": "Zr4SiN2", "space_group": "Cmcm", "property": "orbital make-up of the electronic states", "method": {"name": "r²SCAN, with Löwdin's projections of the states", "program": "our DFT code", "known_error": "In our tests on 61 crystals, our DFT code and VASP agreed within 0.05 eV on a centre and 1 point on a share nine times in ten, but another choice of orbitals often changes a share by 10 to 60% of itself, and typically moves a centre by 0.1 eV, or by 0.3 for an early metal's d and 0.7 for a metal's p."}, "notes": ["Our DFT code projects the states on free atoms' orbitals, made orthogonal by Löwdin's method, and our own script averages over energy, so counts and shares are approximate.", "A shell's centre is the mean energy of the middle 80% of its filled states, over all its element's atoms, and its marks are the means around their 10% and 90% points. Its count includes its share of the bonds, so a formally empty shell has one too.", "What a shell has below the lowest energy that is counted, as in the 2s bands of N, O and F, is left out, so its count can be short.", "Energies are from the Fermi level, and states are counted down to −12 eV. A shell may have gaps between its marks, so its centre is a mean and needn't be a level. Weight in a distant band can pull a mark far out, and the centre too.", "Densities of states are of both spins, and are converged to about 5%, except beside narrow peaks and in dips. Those at the Fermi level are averaged over about 0.1 eV, so beside a steep edge they take in its tail.", "The rest of the states lies in shells that aren't named, such as most elements' outer s, or in no orbital, as between the atoms. Most metals' empty p shells aren't projected on, so their neighbours' counts and shares take in part of that weight."], "structure": {"cell": {"a": 3.429, "b": 10.951, "c": 11.455}, "sites": [["Zr", "4a", 0, 0, 0], ["Zr", "4c", 0, 0.425, 0.25], ["Zr", "8f", 0, 0.2677, 0.6082], ["Si", "4c", 0, 0.1073, 0.25], ["N", "8f", 0, 0.3659, 0.0623]], "relaxed_in": "r²SCAN", "starting_structure": "a calculated one from the Alexandria database"}, "values": {"filled_shells": {"Zr 4d": {"electrons_per_atom": 2.8, "centre_eV": -2.8, "lower_mark_eV": -5.9, "upper_mark_eV": -0.6}, "Si 3p": {"electrons_per_atom": 3.0, "centre_eV": -3.1, "lower_mark_eV": -4.7, "upper_mark_eV": -1.6}, "N 2p": {"electrons_per_atom": 4.1, "centre_eV": -4.94, "lower_mark_eV": -6.0, "upper_mark_eV": -3.7}}, "states_at_the_fermi_level_per_eV_per_atom": 0.42, "mean_states_per_eV_per_atom_in_ranges_from_the_fermi_level": {"−1.5 to 0 eV": 0.45, "−0.3 to 0 eV": 0.33, "0 to 0.3 eV": 0.47, "0 to 1.5 eV": 0.47}, "shares_at_the_fermi_level_percent": {"Zr 4d": 84, "N 2p": 6, "Si 3p": 3, "the rest": 7}, "states_at_the_fermi_level_per_eV_per_atom_of_its_element": {"Zr 4d": 0.62, "Si 3p": 0.086, "N 2p": 0.087}}, "ground_state": {"method": "r²SCAN", "program": "our DFT code", "energy_above_hull_meV_per_atom": 67, "magnetic_order": "none"}, "notes_on_the_results": {"notes": ["Within 1.5 eV of the Fermi level the density of states, per eV and atom and averaged over about 0.1 eV, is highest (0.70) at −0.95 eV. It stays above half of that from −1.93 to −0.53 eV, which reaches beyond those 1.5 eV. Within 1.5 eV of the Fermi level it is lowest (0.24) at −0.30 eV."]}, "run_times": {"this_property": ["Our DFT code, r²SCAN single point with density of states (14 atoms, 363 k-points, 2,400-point k-mesh for the density of states): 48 s on 16 vCPUs (AMD EPYC)."]}}